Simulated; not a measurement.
{"formula": "Sr2As2O7", "space_group": "C2/m", "property": "spin–orbit splittings at the band edges", "method": {"name": "r²SCAN with spin–orbit coupling", "program": "dft", "known_error": "In our tests on 11 semiconductors with no atom heavier than tellurium, r²SCAN's split-off energies were typically 5% under the measured ones (in Carrier and Wei, arXiv:cond-mat/0403409), while its gaps are usually too narrow, and its spin splittings have had only one test against measurement (Sakano et al., arXiv:1205.3005)."}, "notes": ["The bands, and so the gap, were made self-consistent with spin–orbit coupling, with no atom moved.", "The crystal has an inversion, which with time reversal keeps every level twofold, so no band's spins are split.", "Coordinates of k are in the reciprocal axes of the conventional cell.", "The remaining notes are on the crystal's structure and ground state.", "The gap in r²SCAN is typically 20 to 30% too narrow, by our tests."], "values": {"r²SCAN_gap_without_the_coupling_eV": 4.32, "r²SCAN_gap_with_the_coupling_eV": 4.32, "valence_top_at": "zone-boundary point k = (0, 0, 0.5)", "conduction_bottom_at": "Γ", "valence_spin_splitting_meV": 0, "valence_spin_splitting_coefficient_α_eV_Å": 0, "conduction_spin_splitting_meV": 0, "conduction_spin_splitting_coefficient_α_eV_Å": 0}, "structure": {"cell": {"a": 7.384, "b": 9.842, "c": 5, "beta": 100.58}, "sites": [["Sr", "4g", 0, 0.3047, 0], ["As", "4i", 0.2199, 0, 0.4143], ["O", "2c", 0, 0, 0.5], ["O", "4i", 0.367, 0, 0.7099], ["O", "8j", 0.2317, 0.1417, 0.2342]], "relaxed_in": "r²SCAN", "starting_structure": "a calculated one, made by putting other elements into a structure from the Materials Project or the Crystallography Open Database and relaxing it with the learned potential PET-OMat"}, "ground_state": {"method": "r²SCAN", "program": "dft", "energy_above_hull_meV_per_atom": 38, "magnetic_order": "none"}, "notes_on_the_results": {"notes": ["Without the coupling, neither edge is a threefold level that lies clear of the other bands, so no split-off energy is given."]}, "run_times": {"this_property": ["r²SCAN+SOC single point with band energies (11 atoms, 48 k-points, with a search for the band edges over many further k-points): 8 s on 16 vCPUs (AMD EPYC)."]}}